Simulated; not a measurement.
{"formula": "NbIr3", "space_group": "Pm-3m", "property": "orbital make-up of the electronic states", "method": {"name": "r²SCAN, with Löwdin's projections of the states", "program": "our DFT code", "known_error": "In our tests on 61 crystals, our DFT code and VASP agreed within 0.05 eV on a centre and 1 point on a share nine times in ten, but another choice of orbitals often changes a share by 10 to 60% of itself, and typically moves a centre by 0.1 eV, or by 0.3 for an early metal's d and 0.7 for a metal's p."}, "notes": ["Our DFT code projects the states on free atoms' orbitals, made orthogonal by Löwdin's method, and our own script averages over energy, so counts and shares are approximate.", "A shell's centre is the mean energy of the middle 80% of its filled states, over all its element's atoms, and its marks are the means around their 10% and 90% points. Its count includes its share of the bonds, so a formally empty shell has one too.", "Energies are from the Fermi level, and states are counted down to −12 eV, or −17 for Nb 4d. A shell may have gaps between its marks, so its centre is a mean and needn't be a level. Weight in a distant band can pull a mark far out, and the centre too.", "Densities of states are of both spins, and are converged to about 5%, except beside narrow peaks and in dips. Those at the Fermi level are averaged over about 0.1 eV, so beside a steep edge they take in its tail.", "The rest of the states lies in shells that aren't named, such as most elements' outer s, or in no orbital, as between the atoms. Most metals' empty p shells aren't projected on, so their neighbours' counts and shares take in part of that weight.", "These states are calculated without spin–orbit coupling, which would split Ir 5d.", "The remaining notes are on the crystal's structure and ground state.", "A real form can lie above another if it is made at high pressure or temperature. DFT can also misrank two forms, as r²SCAN puts rutile above anatase, and hcp Co above bcc."], "caution": "The crystal's structure or ground state is in some doubt; see the notes after the results.", "values": {"filled_shells": {"Nb 4d": {"electrons_per_atom": 4.1, "centre_eV": -3.83, "lower_mark_eV": -6.6, "upper_mark_eV": -1.2}, "Ir 5d": {"electrons_per_atom": 7.9, "centre_eV": -3.64, "lower_mark_eV": -6.2, "upper_mark_eV": -1.2}}, "states_at_the_fermi_level_per_eV_per_atom": 0.31, "mean_states_per_eV_per_atom_in_ranges_from_the_fermi_level": {"−1.5 to 0 eV": 0.74, "−0.3 to 0 eV": 0.36, "0 to 0.3 eV": 0.32, "0 to 1.5 eV": 0.68}, "shares_at_the_fermi_level_percent": {"Ir 5d": 77, "Nb 4d": 13, "the rest": 10}, "states_at_the_fermi_level_per_eV_per_atom_of_its_element": {"Nb 4d": 0.16, "Ir 5d": 0.32}}, "structure": {"cell": {"a": 3.899}, "sites": [["Nb", "1a", 0, 0, 0], ["Ir", "3c", 0, 0.5, 0.5]], "relaxed_in": "r²SCAN", "starting_structure": "a measured one from the Crystallography Open Database"}, "ground_state": {"method": "r²SCAN", "program": "our DFT code", "energy_above_hull_meV_per_atom": 9, "magnetic_order": "none"}, "notes_on_the_results": {"notes": ["Within 1.5 eV of the Fermi level the density of states, per eV and atom and averaged over about 0.1 eV, is highest (1.35) at the upper end of that range. Within 1.5 eV of the Fermi level it is lowest (0.31) at +0.05 eV.", "The remaining notes are on the crystal's structure and ground state.", "The crystal lies 9 meV per atom above another structure of this formula, one built by analogy with a form of NbRh₃, in space group P6_3/mmc."]}, "run_times": {"this_property": ["Our DFT code, r²SCAN single point with density of states (4 atoms, 9×9×9 k-mesh, 17×17×17 k-mesh for the density of states): 10 s on 4 vCPUs (Intel Xeon)."]}}